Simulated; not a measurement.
{"formula": "La6OsCl10", "space_group": "P-1", "property": "relaxed structure and formation energy", "method": {"name": "r²SCAN+rVV10", "program": "dft"}, "notes": ["DFT took every step of the relaxation. No distortion of lower symmetry was looked for, except any that an order of spins or orbitals brings, so the crystal may be unstable against one.", "The values with spin–orbit coupling rest on a further run, with no atom moved. All the others leave it out.", "The hull is built from a list of measured and predicted phases of these elements, in the same method. Most of those were relaxed by a learned potential and then loosely by DFT, which in a few left the potential's cell as it was.", "In our tests the cohesive energies of 22 transition metals missed by 0.4 eV per atom on average, and a compound carries its elements' errors in proportion.", "A label such as La1 counts that element's sites, in the structure's order.", "The formation energy is relative to double hcp La, hcp Os and Cl₂ molecules."], "caution": "Some of these results are doubtful; see the notes after them.", "values": {"formation_energy_eV_per_atom": -2.311, "energy_above_hull_meV_per_atom": 29, "cohesive_energy_eV_per_atom": 5.08, "band_gap_eV": 0.22, "gap_is_direct": false, "least_direct_gap_eV": 0.29, "density_g_per_cm3": 4.59, "volume_Å3_per_atom": 29.34, "magnetic_order": "none", "formation_energy_with_spin_orbit_eV_per_atom": -2.309, "band_gap_with_spin_orbit_eV": 0.23, "least_direct_gap_with_spin_orbit_eV": 0.3, "dimensions_of_bonding": 3, "is_polar": false, "nearest_neighbours_Å": {"La–Os": 2.65, "La–Cl": 2.86}, "neighbours": {"La1": "6 Cl at 2.86 to 3.12 Å, 1 Os at 3.02 Å and 1 La at 3.89 Å", "La2": "5 Cl at 2.86 to 2.98 Å and 1 Os at 2.88 Å", "La3": "1 Os at 2.65 Å, 6 Cl at 2.91 to 3.25 Å and 3 La (2 at 3.89 and 1 at 3.94 Å)", "Os": "6 La (2 at 2.65, 2 at 2.88 and 2 at 3.02 Å) [octahedron, uneven bonds, angles 87 to 93°]", "Cl1": "3 La (1 at 2.86, 1 at 2.94 and 1 at 3.08 Å)", "Cl2": "4 La at 2.95 to 3.13 Å", "Cl3": "3 La (1 at 2.87, 1 at 2.92 and 1 at 2.98 Å)", "Cl4": "3 La (1 at 2.86, 1 at 2.91 and 1 at 3.25 Å)", "Cl5": "4 La at 2.89 to 3.07 Å"}, "lowest_mixture_of_other_formulas": [{"formula": "La6OsCl11", "space_group": "C2/m", "share_of_atoms": 0.941, "formation_energy_eV_per_atom": -2.427, "structure_is_by_analogy": true}, {"formula": "La4Os", "space_group": "I4_1/amd", "share_of_atoms": 0.033, "formation_energy_eV_per_atom": -0.136, "structure_is_from": "Alexandria"}, {"formula": "LaCl", "space_group": "P6_3/mmc", "share_of_atoms": 0.026, "formation_energy_eV_per_atom": -1.954, "structure_is_by_analogy": true}], "energy_above_that_mixture_meV_per_atom": 29, "lower_form_from_a_second_start": {"space_group": "P-1", "cell": {"a": 7.625, "b": 9.497, "c": 8.88, "alpha": 119.38, "beta": 98.79, "gamma": 107.11}, "sites": [["La", "2i", -0.0016, 0.6387, 0.8335], ["La", "2i", 0.1288, 0.0466, 0.7647], ["La", "2i", 0.406, 0.1794, 0.261], ["Os", "1a", 0, 0, 0], ["Cl", "2i", 0.1349, 0.3927, 0.8915], ["Cl", "2i", 0.1526, 0.7027, 0.5758], ["Cl", "2i", 0.2602, 0.0388, 0.4573], ["Cl", "2i", 0.4294, 0.5162, 0.3239], ["Cl", "2i", 0.4448, 0.8295, 0.0379]]}}, "structure": {"cell": {"a": 7.439, "b": 9.485, "c": 9.232, "alpha": 120.12, "beta": 98.58, "gamma": 107.84}, "sites": [["La", "2i", -0.0162, 0.6257, 0.8198], ["La", "2i", 0.1602, 0.0661, 0.7625], ["La", "2i", 0.372, 0.1631, 0.2365], ["Os", "1a", 0, 0, 0], ["Cl", "2i", 0.1533, 0.4099, 0.9119], ["Cl", "2i", 0.1665, 0.7086, 0.5796], ["Cl", "2i", 0.2379, 0.0197, 0.4375], ["Cl", "2i", 0.4493, 0.5247, 0.3321], ["Cl", "2i", 0.4315, 0.8276, 0.0299]], "relaxed_in": "r²SCAN+rVV10", "before_relaxation": {"source": "a guess, made by putting other elements into another crystal's structure, and relaxing or resizing it with learned potentials", "space_group": "P-1", "cell": {"a": 7.437, "b": 9.419, "c": 9.452, "alpha": 110.35, "beta": 96.9, "gamma": 107.3}, "sites": [["La", "2i", 0.0249, 0.6726, 0.8711], ["La", "2i", 0.1503, 0.0662, 0.7558], ["La", "2i", 0.3586, 0.1328, 0.1871], ["Os", "1a", 0, 0, 0], ["Cl", "2i", 0.1024, 0.3776, 0.8603], ["Cl", "2i", 0.2107, 0.7514, 0.6415], ["Cl", "2i", 0.2362, 0.068, 0.4486], ["Cl", "2i", 0.3695, 0.4613, 0.2888], ["Cl", "2i", 0.4434, 0.8232, 0.0625]]}}, "notes_on_the_results": {"notes": ["With a gap as narrow as this crystal's, r²SCAN+rVV10 can put the wrong valley lowest, as it does in Ge.", "The crystal's relaxation moved far from the starting structure.", "Through its 6 Cl, La1 shares edges with 4 La, and corners with 7 La (La–Cl–La 85 to 164°). Through its 5 Cl, La2 shares edges with 2 La, and corners with 8 La (La–Cl–La 83 to 164°). Through its 6 Cl, La3 shares edges with 5 La, and corners with 5 La (La–Cl–La 83 to 152°). That count leaves out Os.", "Started from a learned potential's guess instead, DFT relaxes the crystal into another form, with space group P-1 and 29.43 Å³ per atom, which is 14 meV per atom lower, and which the energy above the hull doesn't count.", "Neighbours in that form: La1 and La3 have 6 Cl at 2.84 to 3.16 Å and 1 Os at 2.95 to 2.99 Å. La2 has 1 Os at 2.61 Å and 5 Cl at 2.89 to 3.02 Å. Os has 6 La (2 at 2.61, 2 at 2.95 and 2 at 2.99 Å, the nearest two 180° apart) [octahedron, uneven bonds, angles 87 to 93°]. Cl1 and Cl3 have 3 La at 2.84 to 3.04 Å. Cl2 and Cl5 have 4 La at 2.93 to 3.16 Å. Cl4 has 3 La (1 at 2.91, 1 at 2.92 and 1 at 3.08 Å). The shortest La–La distance is 3.86 Å.", "The other values and the later notes are of the crystal, and not of that form.", "No lower state came from starting with parallel or opposed spins.", "The band gap is indirect, from a point near k = (0.26, −0.47, 0.06) to a point near k = (−0.08, 0.26, 0.33). The least direct gap lies at a point near k = (−0.02, 0.38, 0.15). Here k is in the reciprocal axes of the conventional cell.", "Spin–orbit coupling changes the gap by at most a third, and on average narrows the direct gaps by under a third of the least one, so the bands are taken not to be inverted by it.", "In r²SCAN+rVV10, a gap as narrow as this crystal's is often half the real one, or less."], "on_the_method": {"known_error": "On compounds with a large volume per atom in our tests, it missed measured formation enthalpies by 0.06 eV per atom and volumes by 1.7% on average. Its competing phases and elements may have used any of our builds. Put on one zero, their energies agreed within 0.13 meV per atom in nine of ten, but about one magnetic run in fifty ended in another state."}}, "run_times": {"relaxation_and_ground_state": ["The learned potential PET-MAD, first guess at the structure, which DFT may not use (17 atoms): 11 s on 4 vCPUs (AMD EPYC).", "r²SCAN+rVV10 single point, 22 runs: from 8 s (17 atoms, 36 k-points, light settings) to 1.9 min (17 atoms, 36 k-points, spin-polarised, light settings) on 16 vCPUs, summing to 12 min.", "r²SCAN+rVV10 relaxation, 4 runs (17 atoms): from 16 s (3×3×3 k-mesh, 2 steps) to 38 s (48 k-points, 6 steps) on 16 vCPUs (Intel Xeon), summing to 1.9 min.", "r²SCAN+rVV10 single point with band energies, 3 runs (17 atoms, 60 k-points): from 28 s (bands at 67 k-points) to 47 s (bands at 162 k-points) on 16 vCPUs (Intel Xeon), summing to 1.8 min.", "r²SCAN+rVV10+SOC single point with band energies, 2 runs (17 atoms, 36 k-points): 45 s (bands at 15 k-points) and 50 s (with a search for the band edges over many further k-points) on 16 vCPUs (Intel Xeon).", "Together these used 4.6 vCPU-hours."]}}